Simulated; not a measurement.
{"formula": "Ta2NbCr", "space_group": "P4/mmm", "property": "magnetic ground state among collinear orders", "method": {"name": "r²SCAN", "program": "dft", "known_error": "On metals of V to Ni other than oxides and halides in our tests, it told rightly whether a magnet has a net moment or is an antiferromagnet in 82 of 96, made strong magnets' net moments 14% too large on average, and gave moments to 13 of 22 that have no magnetic order. Its competing phases and elements may have used any of our builds. Put on one zero, their energies agreed within 0.13 meV per atom in nine of ten, but about one magnetic run in fifty ended in another state."}, "notes": ["The moments are spins alone, and a site's is that within a sphere whose radius is about 0.4 of its atom's shortest bond.", "The values with spin–orbit coupling rest on a further run, with no atom moved and the spins started along c. All the others leave it out.", "r²SCAN puts the magnetic metals Cr, Fe and Co too low in energy beside many of their compounds, so one that has been made can seem unstable, most of all where that element is among its competing phases.", "Plain r²SCAN's moments in the antiferromagnetic metals that we tested were about right where the measured ones are large, but 1 to 2 μB too high where those are about 2 μB or less. Plain r²SCAN also gives moments, small or large, to many metals that have no magnetic order."], "caution": "Some of these results are doubtful; see the notes after them.", "values": {"magnetic_order": "antiferromagnetic", "kind_of_order_is_decided_in_this_method": false, "net_moment_μB_per_formula_unit": 0.0, "site_moments_μB": {"Ta": [0.1, -0.1], "Cr": [0.77, -0.77]}, "with_spin_orbit": {"sizes_of_spin_moments_μB": {"Cr": 0.76}}, "without_it_on_the_same_k_points": {"sizes_of_spin_moments_μB": {"Cr": 0.76}}, "list_of_orders": [{"order": "the ground state's order (spins opposed in none of the Cr–Cr pairs at 3.16 Å and all at 6.55 Å)", "energy_meV_per_magnetic_atom": -0.7}, {"order": "spins opposed in none of the Cr–Cr pairs at 3.16 Å and half at 6.55 Å", "energy_meV_per_magnetic_atom": -0.4}, {"order": "parallel spins", "energy_meV_per_magnetic_atom": 0}, {"order": "spins opposed in 1/4 of the Cr–Cr pairs at 3.16 Å and all at 6.55 Å", "energy_meV_per_magnetic_atom": 8.9}]}, "structure": {"cell": {"a": 3.17, "c": 6.531}, "sites": [["Ta", "2g", 0, 0, 0.269], ["Nb", "1c", 0.5, 0.5, 0], ["Cr", "1d", 0.5, 0.5, 0.5]], "relaxed_in": "r²SCAN", "starting_structure": "a calculated one from the Alexandria database"}, "ground_state": {"method": "r²SCAN", "program": "dft", "energy_above_hull_meV_per_atom": 89}, "notes_on_the_results": {"notes": ["By their coarse meshes of k-points, the list's energies can be several meV off.", "The magnetic order is undecided, since the lowest states are too close to rank with confidence. One of them has a net moment of 0.6 μB per formula unit, and the values are for another. Spins are parallel out to 6.34 Å, and opposed in all of the Cr–Cr pairs at 6.53 Å and in none at 7.09 Å. The spins form alternating (001) layers, 6.5 Å apart.", "This is the lowest state found from 14 collinear starts. The list's distances and energies, per Cr, are from rougher runs with fewer k-points, on the structure relaxed from parallel spins. With the two compared states relaxed and with the full k-points, this state lies 0.5 meV per Cr below parallel spins. The list leaves out further states, from +13.3 up."]}}